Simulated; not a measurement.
{"formula": "BiSc2IrO8", "space_group": "Cmmm", "property": "electronic permittivity and Born charges", "method": {"name": "HSE06 perturbation theory, with the ions held, on the structure from r²SCAN, in its magnetic order", "program": "dft", "known_error": "In our tests of HSE06 on 15 magnetic insulators, beside four in which it gave no value or didn't finish, the electronic permittivity was typically 6% from the measured one, and no crystal's mean error was much over 10%, except in two compounds of Eu, whose values were 20 and 51% too high, but no tested crystal had a moment on a 4d or 5d metal."}, "notes": ["The indices and the reflectance, at normal incidence, hold well below the gap and above the vibrations, and the polarisability is by Clausius and Mossotti's relation. A single permittivity is a mean over directions, and the single index and the reflectance follow from the mean electronic permittivity. The principal indices are listed lowest first, and the birefringence is their spread.", "Tensors have x along a and y in the plane of a and b, and a Born tensor is that of the atom at its site's listed position, with a row for each direction of the field. An element's sites are numbered in the structure's order.", "The structure's stability wasn't tested in HSE06.", "The values leave out spin–orbit coupling.", "The remaining notes are on the crystal's structure and ground state.", "The magnetic orders were compared without spin–orbit coupling, which is strong on Ir, and can change which is lowest.", "r²SCAN can choose the wrong magnetic order, or give one to a crystal that really has none."], "caution": "Some of these results are doubtful; see the notes after them.", "structure": {"cell": {"a": 6.674, "b": 6.835, "c": 6.43}, "sites": [["Bi", "2a", 0, 0, 0], ["Sc", "4l", 0, 0.5, 0.2544], ["Ir", "2d", 0, 0, 0.5], ["O", "4g", 0.3119, 0, 0], ["O", "4h", 0.2873, 0, 0.5], ["O", "8n", 0, 0.1889, 0.2697]], "relaxed_in": "r²SCAN", "starting_structure": "a calculated one from the Alexandria database"}, "values": {"electronic_permittivity": 6.18, "refractive_index": 2.49, "principal_refractive_indices": [2.102, 2.565, 2.747], "birefringence": 0.645, "reflectance_below_the_gap": 0.182, "electronic_polarisability_Å3_per_formula_unit": 22.2, "electronic_permittivity_tensor": [[6.58, 0, 0], [0, 4.42, 0], [0, 0, 7.55]], "born_charges_e": [{"site": "Bi", "mean": 4.96, "tensor": [[5.35, 0, 0], [0, 3.06, 0], [0, 0, 6.47]]}, {"site": "Sc", "mean": 4.74, "tensor": [[5.34, 0, 0], [0, 4.69, 0], [0, 0, 4.19]]}, {"site": "Ir", "mean": 4.93, "tensor": [[7.54, 0, 0], [0, 3.52, 0], [0, 0, 3.74]]}, {"site": "O1", "mean": -2.63, "tensor": [[-3.62, 0, 0], [0, -1.31, 0], [0, 0, -2.96]]}, {"site": "O2", "mean": -2.96, "tensor": [[-5.57, 0, 0], [0, -1.11, 0], [0, 0, -2.21]]}, {"site": "O3", "mean": -2.04, "tensor": [[-1.3, 0, 0], [0, -2.78, 0.63], [0, 0.94, -2.06]]}]}, "ground_state": {"method": "r²SCAN", "program": "dft", "energy_above_hull_meV_per_atom": 0, "magnetic_order": "antiferromagnetic"}, "notes_on_the_results": {"notes": ["Where the gap without exact exchange is narrow or closed, as it is here, HSE06's electronic permittivity can be far off. In our test on PbS, as HSE06 relaxed it, it was 24% too low.", "The remaining notes are on the crystal's structure and ground state.", "Without a U, the gap in r²SCAN of a compound with moments on an open d shell can be several times too narrow."]}, "run_times": {"this_property": ["HSE06 single point (24 atoms, 32 k-points, spin-polarised): 92 s on 16 vCPUs (Intel Xeon).", "HSE06 DFPT permittivity and Born charges with their ground state (24 atoms, 32 k-points, further k-points of its own for the field's response, spin-polarised): 9.3 min on 32 vCPUs (Intel Xeon).", "Together these used 5.4 vCPU-hours."]}}